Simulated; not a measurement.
{"formula": "NiPdCuGa", "space_group": "I-4m2", "property": "orbital make-up of the electronic states", "method": {"name": "r²SCAN, with Löwdin's projections of the states", "program": "our DFT code", "known_error": "In our tests on 61 crystals, our DFT code and VASP agreed within 0.05 eV on a centre and 1 point on a share nine times in ten, but another choice of orbitals often changes a share by 10 to 60% of itself, and typically moves a centre by 0.1 eV, or by 0.3 for an early metal's d and 0.7 for a metal's p."}, "notes": ["Our DFT code projects the states on free atoms' orbitals, made orthogonal by Löwdin's method, and our own script averages over energy, so counts and shares are approximate.", "A shell's centre is the mean energy of the middle 80% of its filled states, over all its element's atoms, and its marks are the means around their 10% and 90% points. Its count includes its share of the bonds, so a formally empty shell has one too.", "Energies are from the Fermi level, and states are counted down to −12 eV, or −17 for Ga 4s and Ga 4p. A shell may have gaps between its marks, so its centre is a mean and needn't be a level. Weight in a distant band can pull a mark far out, and the centre too.", "Densities of states are of both spins, and are converged to about 5%, except beside narrow peaks and in dips. Those at the Fermi level are averaged over about 0.1 eV, so beside a steep edge they take in its tail.", "The rest of the states lies in shells that aren't named, such as most elements' outer s, or in no orbital, as between the atoms. Most metals' empty p shells aren't projected on, so their neighbours' counts and shares take in part of that weight."], "structure": {"cell": {"a": 3.852, "c": 6.781}, "sites": [["Ni", "2a", 0, 0, 0], ["Pd", "2b", 0, 0, 0.5], ["Cu", "2c", 0, 0.5, 0.25], ["Ga", "2d", 0, 0.5, 0.75]], "relaxed_in": "r²SCAN", "starting_structure": "a calculated one from the Alexandria database"}, "values": {"filled_shells": {"Ni 3d": {"electrons_per_atom": 8.9, "centre_eV": -1.58, "lower_mark_eV": -3.5, "upper_mark_eV": -0.8}, "Pd 4d": {"electrons_per_atom": 9.3, "centre_eV": -3.74, "lower_mark_eV": -5.5, "upper_mark_eV": -1.6}, "Cu 3d": {"electrons_per_atom": 9.7, "centre_eV": -2.88, "lower_mark_eV": -4.4, "upper_mark_eV": -1.5}, "Ga 4s": {"electrons_per_atom": 1.2, "centre_eV": -7.34, "lower_mark_eV": -9.4, "upper_mark_eV": -2.0}, "Ga 4p": {"electrons_per_atom": 2.5, "centre_eV": -4.07, "lower_mark_eV": -6.8, "upper_mark_eV": -1.0}}, "states_at_the_fermi_level_per_eV_per_atom": 0.27, "mean_states_per_eV_per_atom_in_ranges_from_the_fermi_level": {"−1.5 to 0 eV": 1.22, "−0.3 to 0 eV": 0.29, "0 to 0.3 eV": 0.27, "0 to 1.5 eV": 0.33}, "shares_at_the_fermi_level_percent": {"Ni 3d": 33, "Ga 4p": 24, "Pd 4d": 13, "Cu 3d": 11, "Ga 4s": 5, "the rest": 15}, "states_at_the_fermi_level_per_eV_per_atom_of_its_element": {"Ni 3d": 0.36, "Pd 4d": 0.14, "Cu 3d": 0.11, "Ga 4s": 0.051, "Ga 4p": 0.26}}, "ground_state": {"method": "r²SCAN", "program": "our DFT code", "energy_above_hull_meV_per_atom": 39, "magnetic_order": "none"}, "notes_on_the_results": {"notes": ["Within 1.5 eV of the Fermi level the density of states, per eV and atom and averaged over about 0.1 eV, is highest (2.63) at −1.15 eV. It stays above half of that from −1.73 to −0.83 eV, which reaches beyond those 1.5 eV. Within 1.5 eV of the Fermi level it is lowest (0.27) at +0.10 eV."]}, "run_times": {"this_property": ["Our DFT code, r²SCAN single point with density of states (4 atoms, 11×11×11 k-mesh, 20×20×20 k-mesh for the density of states): 48 s on 4 vCPUs (AMD EPYC)."]}}